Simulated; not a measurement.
{"formula": "Pt3Cu2Zn4", "space_group": "C2/m", "property": "Bader charges", "method": {"name": "r²SCAN, with Bader's analysis of the density", "program": "our DFT code", "known_error": "In our tests on over 100 crystals, our DFT code's and VASP's mean charges of an element differed by 0.01 e in the median, and by about 0.3 e at most, in perchlorates, where our DFT code's match a calculation with all the electrons."}, "notes": ["Sites are numbered by element in the order of the structure's list, and are given only where an element's atoms differ by 0.05 e or more.", "A Bader charge is not an oxidation state: in a salt it's usually smaller, and in an alloy it also counts how the atoms share the space.", "Our own script averages the atoms' charges, and gives any maximum of the density on a bond between two like atoms of a non-metal or metalloid to those atoms.", "Electrons between the atoms, as in an electride, count as an atom's unless the density has a maximum there.", "The values leave out spin–orbit coupling."], "values": {"mean_charges_e": {"Pt": -0.81, "Cu": 0.21, "Zn": 0.5}, "charges_of_unlike_sites_e": {"Pt1": -0.99, "Pt2": -0.72, "Zn1": 0.54, "Zn2": 0.47}, "mean_basin_volumes_Å3": {"Pt": 18.8, "Cu": 11.4, "Zn": 11.0}}, "structure": {"cell": {"a": 8.304, "b": 3.844, "c": 8.018, "beta": 105.49}, "sites": [["Pt", "2a", 0, 0, 0], ["Pt", "4i", 0.3304, 0, 0.422], ["Cu", "4i", 0.3361, 0, 0.7814], ["Zn", "4i", 0.0081, 0, 0.3368], ["Zn", "4i", 0.334, 0, 0.1063]], "relaxed_in": "r²SCAN", "starting_structure": "a calculated one from the Alexandria database"}, "ground_state": {"method": "r²SCAN", "program": "our DFT code", "energy_above_hull_meV_per_atom": 61, "magnetic_order": "none"}, "run_times": {"this_property": ["Our DFT code, r²SCAN single point with Bader charges (9 atoms, 768 k-points): 17 s on 16 vCPUs (AMD EPYC)."]}}